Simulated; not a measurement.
{"formula": "CaPdIO6", "space_group": "P-31c", "property": "orbital make-up of the electronic states", "method": {"name": "r²SCAN, with Löwdin's projections of the states", "program": "our DFT code", "known_error": "In our tests on 61 crystals, our DFT code and VASP agreed within 0.05 eV on a centre and 1 point on a share nine times in ten, but another choice of orbitals often changes a share by 10 to 60% of itself, and typically moves a centre by 0.1 eV, or by 0.3 for an early metal's d and 0.7 for a metal's p."}, "notes": ["Our DFT code projects the states on free atoms' orbitals, made orthogonal by Löwdin's method, and our own script averages over energy, so counts and shares are approximate.", "A shell's centre is the mean energy of the middle 80% of its filled states, over all its element's atoms, and its marks are the means around their 10% and 90% points. Its count includes its share of the bonds, so a formally empty shell has one too.", "What a shell has below the lowest energy that is counted, as in the 2s bands of N, O and F, is left out, so its count can be short.", "Energies are from the valence-band top, and states are counted down to −12 eV. A shell may have gaps between its marks, so its centre is a mean and needn't be a level. Weight in a distant band can pull a mark far out, and the centre too.", "The shares of the highest filled and the lowest empty state are means over any states that are degenerate with them. Those within 0.3 eV can differ, since a flatter band nearby can outweigh that state.", "The rest of the states lies in shells that aren't named, such as most elements' outer s, or in no orbital, as between the atoms. Most metals' empty p shells aren't projected on, so their neighbours' counts and shares take in part of that weight.", "The empty d shell of Ca is projected on for the shares, and not for the counts.", "The d shell of Ca is wide enough to take in part of the neighbours' states, so its weight in the filled states can be too high.", "These states are calculated without spin–orbit coupling, which would split I 5p.", "The remaining notes are on the crystal's structure and ground state.", "r²SCAN can choose the wrong magnetic order, or give one to a crystal that really has none."], "caution": "The crystal's structure or ground state is in some doubt; see the notes after the results.", "structure": {"cell": {"a": 5.259, "c": 9.911}, "sites": [["Ca", "2b", 0, 0, 0], ["Pd", "2c", "1/3", "2/3", 0.25], ["I", "2d", "2/3", "1/3", 0.25], ["O", "12i", 0.0293, 0.3788, 0.6418]], "relaxed_in": "r²SCAN", "starting_structure": "a calculated one from the Alexandria database"}, "values": {"filled_shells": {"Pd 4d": {"electrons_per_atom": 8.1, "centre_eV": -3.49, "lower_mark_eV": -6.4, "upper_mark_eV": -1.1}, "I 5p": {"electrons_per_atom": 1.4, "centre_eV": -7.63, "lower_mark_eV": -8.0, "upper_mark_eV": -5.1}, "O 2p": {"electrons_per_atom": 4.9, "centre_eV": -3.92, "lower_mark_eV": -7.0, "upper_mark_eV": -1.8}}, "shares_within_0.3_eV_of_the_valence_band_top_percent": {"O 2p": 52, "Pd 4d": 41, "Ca 3d": 1, "I 5p": 1, "the rest": 5}, "shares_within_0.3_eV_of_the_conduction_band_bottom_percent": {"Pd 4d": 45, "O 2p": 45, "I 5p": 1, "Ca 3d": 1, "the rest": 8}, "shares_of_the_highest_filled_state_percent": {"O 2p": 53, "Pd 4d": 41, "I 5p": 1, "Ca 3d": 1, "the rest": 5}, "shares_of_the_lowest_empty_state_percent": {"Pd 4d": 45, "O 2p": 42, "I 5p": 2, "Ca 3d": 1, "the rest": 9}}, "ground_state": {"method": "r²SCAN", "program": "our DFT code", "energy_above_hull_meV_per_atom": 29, "magnetic_order": "antiferromagnetic"}, "notes_on_the_results": {"notes": ["The remaining notes are on the crystal's structure and ground state.", "A distortion to a lower symmetry strains the crystal by up to 1.7% and shifts atoms by up to 0.07 Å, which is averaged out in the structure that is given.", "Without a U, the gap in r²SCAN of a compound with moments on an open d shell can be several times too narrow."]}, "run_times": {"this_property": ["Our DFT code, r²SCAN single point with density of states, 2 runs (36 atoms, 72 k-points, 396-point k-mesh for the density of states, spin-polarised): 2.1 to 2.6 min each on 16 vCPUs (Intel Xeon).", "Of these, the runs added for the analysis of the shells (methods run: r²SCAN) used 34 vCPU-minutes.", "Of these, the runs added for the analysis of the band edges (methods run: r²SCAN) used 42 vCPU-minutes.", "A calculation may also rest on runs that weren't added for it."]}}